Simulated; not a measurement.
{"fragment": "CH3CH(CH3)OH", "formula": "C3H8O", "covered_by": "hfac*, 2 in the cell, or 1.3 a nm²", "abbreviations": {"hfac": "hexafluoroacetylacetonate, C5HO2F6"}, "face": "Ru(0001)", "about": "Part of a network of reactions for the thermal atomic layer deposition of Ru on itself. The slab was cut from the crystal at rev-vdW-DF2's lattice (a = 2.711, c = 4.276 Å), and is 6.4 Å thick, with its lowest 50% of atoms held. In rev-vdW-DF2's tests of this slab with Cl, CO and an adatom, a finer k-mesh than the energies' moved an energy of adsorption by up to 0.01 eV (0.5%), a wider cell (where the site was the same) by 0.01 eV (0.6%), and more held layers by 0.07 eV (3.3%), where the percentages are of those energies' mean size.", "method": "Plane-wave PAW DFT in our DFT code. rev-vdW-DF2 made the structures and vibrations, from starts that learned potentials proposed, and r²SCAN+rVV10, optB88-vdW and RPBE are single points on those structures. optB88-vdW is close kin to rev-vdW-DF2, so their agreement shows little. RPBE has no dispersion, so it binds large fragments too weakly, to the slab and to each other. A star marks what is adsorbed. Energies are electronic, with no zero-point energy unless they say so. PET-MAD ran with D3 dispersion. The slab is Ru100, with its lowest 50 atoms held, in a cell of 1.59 nm² by 25 Å, with a dipole correction. Its k-mesh is 2×2 shifted for structures and 3×3 shifted for energies, which are extrapolated from a Gaussian smearing of 0.2 eV. Each energy had a search for lower electronic states. rev-vdW-DF2's also tested for a magnet, and the other methods have spin only where it found one. In a bond or a structure the slab's atoms are marked (s) and the layer's (l), and z is from the slab's highest atom under the layer alone. Atoms count as bonded within 1.22 times the sum of their covalent radii plus 0.1 Å, and hollows of different stacking aren't told apart. Wavenumbers are with the slab held still, so by the reduced mass the stretch of a bond to one of its atoms is too low, by up to about half where that atom is much the lighter. The layer is held still too, so the stretch of a heavy atom's bond to one of its light atoms can be several times too low. The layer's copies are spectators, and whatever the equation names is added to them. Every structure has that same count, which stay whole on the slab but are arranged anew, and its energy is taken against the layer alone, as its own search arranged it, which needn't be the lowest way. What is added can squeeze the spectators into the rest of a small cell, which can cost more than on a wide face at this coverage. Only a metal atom that is added, bare or in a complex, may bond to spectators, and not if one of its ligands is their like. Any other bond to one counts as another species, and so as another step. Whether such a layer would form, or last at a process's temperature, isn't tested here.", "the_layer_alone_in_rev-vdW-DF2": {"copies_by_their_bonds": {"C to 1 Ru (×2); C to 2 Ru; O to 2 Ru (×2)": 2}}, "known_errors": ["Against 9 binding energies of H, O and small molecules on Ru, Rh and Ir, derived from measurements, the mean absolute error was 0.33 eV (29% of the mean size) in rev-vdW-DF2, 0.49 (43%) in r²SCAN+rVV10, 0.33 (29%) in optB88-vdW and 0.29 (25%) in RPBE. In rev-vdW-DF2, all of them were too strong. RPBE's error is mostly that of NH₃ and two alkanes, which it binds too weakly or not at all. In rev-vdW-DF2, 7 differences between them of over 0.2 eV (0.61 on average) were 25% off, and 100% had the right sign. So rev-vdW-DF2 missed our pass mark (0.2 eV and 25%, with differences under 50% off and 85% right in sign). Trends between faces are barely tested. No measured case had a halogen, a precursor or a large ligand, or was on Mo or a compound.", "That check is of clean faces. Among spectators only two values were checked, water's binding among O on Ru and CO's barrier to burning among O on Rh (with 0.44 of a layer, against the measured 0.5), and the mean absolute error was 0.18 eV (20% of the mean size) in rev-vdW-DF2, 0.33 (37%) in r²SCAN+rVV10, 0.18 (21%) in optB88-vdW and 0.27 (30%) in RPBE. These are too few for a pass.", "A lower arrangement may exist. A fragment that is no step's reactant has seldom had such a start.", "Of 161 random states and tops on covered faces, a search twice as long from another seed found one lower by over 0.1 eV for 29 (18%), by 1.12 eV at most, and only a higher one for 25. It found one for 1 of the 2 that had none.", "In 14 random cases with no spin in the narrower cells, VASP's r²SCAN+rVV10 gave the saddles' heights over their two ends within 0.008 eV of this program's on average (1.0% of their mean size), and 0.04 eV at worst."], "search": "The learned potential PET-MAD relaxed 73 starts, and then 48 changes to the lowest. Another learned potential relaxed the lowest again. DFT relaxed 4 of the proposed structures.", "reaction": "CH3CH(CH3)OH(g) → CH3CH(CH3)OH*", "its_energy_eV": {"covered": {"rev-vdW-DF2": -1.4, "r²SCAN+rVV10": -1.55, "optB88-vdW": -1.57, "RPBE": -0.28, "range": "1.29 eV, 107% of their mean size (0.17 eV without RPBE)", "signs": "agree"}, "clean": {"rev-vdW-DF2": -0.91, "r²SCAN+rVV10": -1.1, "optB88-vdW": -0.97, "RPBE": -0.02}}, "rise_from_the_clean_face_eV": {"rev-vdW-DF2": -0.49, "r²SCAN+rVV10": -0.45, "optB88-vdW": -0.61, "RPBE": -0.26, "range": "0.35 eV, 77% of their mean size (0.16 eV without RPBE)", "signs": "agree"}, "in_rev-vdW-DF2": {"bonded": "O to 1 Ru", "bonded_on_the_clean_face": "O to 1 Ru", "bonds_to_the_slab_Å": {"O11–Ru(s)": [2.15]}, "own_bonds_Å": {"C1–C5": 1.51, "C5–C7": 1.52, "C5–O11": 1.47}, "bader_charge_e": 0.14, "bader_charges_e": {"C1": 0.02, "C5": 0.43, "C7": 0.03, "O11": -1.06}, "work_function_eV": {"the_layer_alone": 5.59, "with_it": 5.3}, "wavenumbers_cm-1": "47 53 110 139 165 227 254 297 386 430 520 784 860 874 905 916 1065 1119 1132 1279 1303 1342 1361 1366 1390 1418 1442 1444 2737 2868 2949 2976 2984 3017 3029 3041", "to_the_nearest_spectators_Å": ["H12–O(l) 1.66", "H2–F(l) 2.63"], "structure_Å": "C1 0.00 0.00 3.12; H2 -0.24 0.83 3.79; H3 0.90 -0.52 3.48; H4 0.26 0.47 2.13; C5 -1.18 -0.95 2.99; H6 -2.03 -0.44 2.51; C7 -1.61 -1.56 4.31; H8 -0.77 -2.09 4.78; H9 -2.43 -2.27 4.15; H10 -1.95 -0.77 5.00; O11 -0.84 -2.04 2.07; H12 0.13 -2.29 2.22; Ru(s) -1.03 -1.99 -0.07; O(l) 1.75 -2.44 1.92; F(l) -1.31 2.90 2.57"}, "notes": ["Some of the clean face's values are from a cell of another width."], "run_times": ["a search for a fragment's layers with the learned potential PET-MAD (212 atoms): 6,185 s on 16 vCPUs (AMD EPYC).", "anneals by molecular dynamics, and relaxations with a learned potential, and not DFT (128 atoms): 89 s on one shared H100.", "relaxations with a learned potential, and not DFT, 2 runs (128 to 140 atoms): 2 to 3 s each on one shared H100.", "rev-vdW-DF2 relaxation of a slab in our DFT code, 8 runs (128 to 140 atoms): 179 to 506 s each on 16 vCPUs (AMD EPYC, Intel Xeon).", "a run of our DFT code that needed more memory (128 atoms): 363 s on 16 vCPUs (AMD EPYC).", "rev-vdW-DF2 single point on a slab in our DFT code, with a search for lower electronic states (128 atoms): 447 s on 32 vCPUs (AMD EPYC).", "a search for a fragment's poses with the learned potential PET-MAD (112 atoms): 652 s on 16 vCPUs (Intel Xeon).", "a search for a fragment's poses among spectators with the learned potential PET-MAD (140 atoms): 617 s on 16 vCPUs (AMD EPYC).", "rev-vdW-DF2 single point on a slab in our DFT code, with a search for lower electronic states, 3 runs (128 to 140 atoms): 69 to 1,150 s each on 16 vCPUs (AMD EPYC, Intel Xeon).", "r²SCAN+rVV10 single point on a slab in our DFT code, with a search for lower electronic states, 2 runs (128 to 140 atoms): 442 to 574 s each on 16 vCPUs (AMD EPYC, Intel Xeon).", "optB88-vdW single point on a slab in our DFT code, with a search for lower electronic states, 2 runs (128 to 140 atoms): 141 to 175 s each on 16 vCPUs (AMD EPYC).", "RPBE single point on a slab in our DFT code, with a search for lower electronic states, 2 runs (128 to 140 atoms): 99 to 119 s each on 16 vCPUs (AMD EPYC).", "rev-vdW-DF2 force constants of an adsorbate by finite differences in our DFT code, 2 runs (140 atoms): 2,053 to 4,938 s each on 16 vCPUs (Intel Xeon)."]}